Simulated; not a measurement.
{"formula": "KLi(NH2)2", "space_group": "Pnma", "property": "spin–orbit splittings at the band edges", "method": {"name": "r²SCAN with spin–orbit coupling", "program": "dft", "known_error": "In our tests on 11 semiconductors with no atom heavier than tellurium, r²SCAN's split-off energies were typically 5% under the measured ones (in Carrier and Wei, arXiv:cond-mat/0403409), while its gaps are usually too narrow, and its spin splittings have had only one test against measurement (Sakano et al., arXiv:1205.3005)."}, "notes": ["The bands, and so the gap, were made self-consistent with spin–orbit coupling, with no atom moved.", "The crystal has an inversion, which with time reversal keeps every level twofold, so no band's spins are split.", "The remaining notes are on the crystal's structure and ground state.", "The gap in r²SCAN+rVV10 is typically 20 to 30% too narrow, by our tests."], "values": {"r²SCAN_gap_without_the_coupling_eV": 3.25, "r²SCAN_gap_with_the_coupling_eV": 3.25, "valence_top_at": "Γ", "conduction_bottom_at": "Γ", "valence_spin_splitting_meV": 0, "valence_spin_splitting_coefficient_α_eV_Å": 0, "conduction_spin_splitting_meV": 0, "conduction_spin_splitting_coefficient_α_eV_Å": 0}, "structure": {"cell": {"a": 7.202, "b": 3.671, "c": 11.393}, "sites": [["K", "4c", 0.1287, 0.25, 0.2328], ["Li", "4c", 0.3776, 0.25, 0.5008], ["N", "4c", 0.123, 0.25, 0.9072], ["N", "4c", 0.1462, 0.25, 0.6168], ["H", "4c", 0.1254, 0.25, 0.8173], ["H", "4c", 0.261, 0.25, 0.9283], ["H", "8d", 0.0787, 0.0357, 0.5782]], "relaxed_in": "r²SCAN+rVV10", "starting_structure": "a guess, made by putting other elements into another crystal's structure, and relaxing or resizing it with learned potentials"}, "ground_state": {"method": "r²SCAN+rVV10", "program": "dft", "energy_above_hull_meV_per_atom": 0, "magnetic_order": "none"}, "notes_on_the_results": {"notes": ["Without the coupling, neither edge is a threefold level that lies clear of the other bands, so no split-off energy is given."]}, "run_times": {"this_property": ["r²SCAN single point (32 atoms, 36 k-points): 15 s on 4 vCPUs (Intel Xeon).", "r²SCAN single point (32 atoms, 120 k-points): 8 s on 16 vCPUs (AMD EPYC).", "r²SCAN single point with band energies (32 atoms, 36 k-points, bands at 72 k-points): 5 s on 16 vCPUs (AMD EPYC).", "r²SCAN single point with band energies (32 atoms, 36 k-points, bands at 4 k-points): 9 s on 4 vCPUs (Intel Xeon).", "r²SCAN+SOC single point with band energies (32 atoms, 36 k-points, with a search for the band edges over many further k-points): 12 s on 16 vCPUs (AMD EPYC).", "Together these used 8.3 vCPU-minutes."]}}